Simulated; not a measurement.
{"formula": "Cu2TiS3", "space_group": "P2_1/m", "property": "spin–orbit splittings at the band edges", "method": {"name": "r²SCAN with spin–orbit coupling", "program": "dft", "known_error": "In our tests on 11 semiconductors with no atom heavier than tellurium, r²SCAN's split-off energies were typically 5% under the measured ones (in Carrier and Wei, arXiv:cond-mat/0403409), while its gaps are usually too narrow, and its spin splittings have had only one test against measurement (Sakano et al., arXiv:1205.3005)."}, "notes": ["The bands, and so the gap, were made self-consistent with spin–orbit coupling, with no atom moved.", "The crystal has an inversion, which with time reversal keeps every level twofold, so no band's spins are split.", "Coordinates of k are in the reciprocal axes of the conventional cell.", "The remaining notes are on the crystal's structure and ground state.", "r²SCAN+rVV10 puts Cu's and Ag's filled d levels too high, so such a compound's gap is typically 0.6 to 1.1 eV too narrow, and can close."], "caution": "The crystal's structure or ground state is in some doubt; see the notes after the results.", "structure": {"cell": {"a": 6.623, "b": 3.481, "c": 9.39, "beta": 98.12}, "sites": [["Cu", "2e", 0.0766, 0.25, 0.4182], ["Cu", "2e", 0.6078, 0.25, 0.0771], ["Ti", "2e", 0.2399, 0.25, 0.7075], ["S", "2e", 0.5592, 0.25, 0.8272], ["S", "2e", 0.722, 0.25, 0.4802], ["S", "2e", 0.941, 0.25, 0.1789]], "relaxed_in": "r²SCAN+rVV10", "starting_structure": "a calculated one from the Alexandria database"}, "values": {"r²SCAN_gap_without_the_coupling_eV": 0.48, "r²SCAN_gap_with_the_coupling_eV": 0.48, "valence_top_at": "zone-boundary point k = (0.5, 0, 0)", "conduction_bottom_at": "near k = (0.18, 0, −0.38)", "valence_spin_splitting_meV": 0, "valence_spin_splitting_coefficient_α_eV_Å": 0, "conduction_spin_splitting_meV": 0, "conduction_spin_splitting_coefficient_α_eV_Å": 0}, "ground_state": {"method": "r²SCAN+rVV10", "program": "dft", "energy_above_hull_meV_per_atom": 80, "magnetic_order": "none"}, "notes_on_the_results": {"notes": ["Without the coupling, neither edge is a threefold level that lies clear of the other bands, so no split-off energy is given.", "The remaining notes are on the crystal's structure and ground state.", "Another structure of this formula, one built by analogy with a form of Cu₂TiTe₃, in space group C2/m, lies 65 meV per atom below the crystal."]}, "run_times": {"this_property": ["r²SCAN single point, 2 runs (12 atoms): 7 s (48 k-points) and 27 s (180 k-points) on 4 vCPUs (Intel Xeon).", "r²SCAN single point with band energies, 2 runs (12 atoms, 100 k-points): 9 s (bands at 66 k-points) and 13 s (bands at 185 k-points) on 16 vCPUs.", "r²SCAN single point with band energies (12 atoms, 100 k-points, bands at 40 k-points): 17 s on 4 vCPUs (Intel Xeon).", "r²SCAN+SOC single point with band energies (12 atoms, 72 k-points, with a search for the band edges over many further k-points): 15 s on 16 vCPUs (AMD EPYC).", "Together these used 13 vCPU-minutes."]}}